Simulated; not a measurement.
{"subject": "Diffusion of one P adatom on Mo(211)", "series": ["Adatoms on Mo(211), in which the adatom changes", "P adatoms on metals' bcc (211) faces, in which the substrate's metal changes"], "substrate": "The cell has Mo₈₄ and one adatom, in 10.89 × 13.34 Å at 90°, and is 23.2 Å high. It was cut from the bcc crystal (a = 3.143 Å in r²SCAN+rVV10), with close-packed rows along x, and its lowest 36 atoms are held. The clean slab was relaxed in each semilocal method, also from one random shake, which found nothing lower by over 0.02 eV. No other reconstruction was tried, whatever the real face does.", "method": {"r²SCAN+rVV10": "Plane-wave PAW in the DFT code, with a cutoff of 450 eV (the middle of a smooth one), 3 × 3 k-points centred on Γ, Gaussian smearing of 0.15 eV extrapolated to zero, and a dipole correction. Sites and saddles were run without spin, unless a test of each found a lower magnetic state. Each site and saddle is converged to 0.03 eV/Å on DFT's own forces, and each saddle's DFT curvature along its path is negative or nearly zero, unless a doubt says otherwise. Forces had an SCF tolerance of 1e-6 eV an atom, which is looser than the default. Each energy had the default, and the program's search for lower electronic states. In a magnetic slab that search keeps the order of the slab's moments.", "PBEsol": "Converged in the same way at its own lattice constant (-0.4%), with a cutoff of 420 eV. Its points began at r²SCAN+rVV10's, and it had no search of its own for other sites or paths.", "RPBE": "Converged in the same way at its own lattice constant (+1.0%), with a cutoff of 420 eV. Its points began at r²SCAN+rVV10's, and it had no search of its own for other sites or paths.", "search": "The learned potential PET-MAD-S v1.6.0, corrected to this case's 18 r²SCAN+rVV10 points, proposed the structures. From 9 unlike places it found 1 site and traced 2 paths between sites. Exchange with the surface's atoms isn't covered. Every energy here is DFT's, but which sites a saddle joins, and the stability of each point in other directions, rest on that corrected potential.", "left_out": "The energies have no zero-point or thermal part, and no spin–orbit coupling. The cell is neutral, and the surface has no defects but those named."}, "known_errors": ["Against 87 measured barriers on flat faces, mostly of metals, r²SCAN+rVV10's median error is 26% (0.08 eV), more often too high than too low, which misses our mark of 20%. Between cases that share an adatom or a substrate and differ by over 0.1 eV, it has the right order in 169 of 186 pairs, with a mean error of 47% of the mean difference. The measurements have errors too, and those of different laboratories sometimes differ severalfold. On the 67 that all three have, the median errors are 25% in r²SCAN+rVV10, 26% in PBEsol and 19% in RPBE.", "Against 26 measured adsorption energies of metal atoms, nearly all on metals, r²SCAN+rVV10's median error is 26% (0.53 eV; always guessing the measured median gives 15%), and it binds too strongly in 21. That misses our mark of 10%.", "A harder search from other starts, begun on another potential, was made for 24 random cases of this sort. It changed none of 31 barriers by over 0.03 eV, and 2 more had a value in only one of the searches. Rearranged structures are only met by chance, and it met one over 0.1 eV below the usual search's lowest in 1 of those cases. In one its lowest site was 1.6 eV (20%) higher.", "In 15 random cases on flat metals, two more layers with a finer k-mesh and more vacuum changed barriers by a mean of 0.01 eV (2% of their mean size) and at most 0.03 eV, and adsorption energies by a mean of 0.04 eV (1% or less of their mean size) and at most 0.14 eV. In 1 case the larger cell gave no barrier. In one more the two cells' lowest sites were unlike structures, 2.8 eV apart.", "In 11 random cases on flat metals, a wider cell changed barriers by a mean of 0.01 eV (3% of their mean size) and at most 0.07 eV, and adsorption energies by a mean of 0.04 eV (1% of their mean size) and at most 0.11 eV. In one more the two cells' lowest sites were unlike structures, 1.1 eV apart."], "meanings": "An adsorption energy is from the clean slab and the free atom, and is negative where the atom binds. A barrier for hopping is the highest saddle on the lowest route that was found from the adatom's lowest site to a copy of it, less that site's energy. A structure counts as rearranged, and not as a site, if an atom of the slab has left its place, or if the adatom lies over 2 Å below where it would touch the slab from above (by covalent radii).", "doubts": ["Some of these results are doubtful; see the notes after them."], "energies_eV": {"barrier for hopping, in the easiest direction": {"r²SCAN+rVV10": 0.625, "PBEsol": 0.58, "RPBE": 0.534}, "barrier for hopping, in any other direction": {"r²SCAN+rVV10": 1.345, "PBEsol": 1.427, "RPBE": 1.13}, "adsorption energy": {"r²SCAN+rVV10": -6.141, "PBEsol": -6.417, "RPBE": -5.444}}, "agreement_between_methods": ["The barrier for hopping spans 0.091 eV among these 3 methods, or 16% of their mean size.", "The adsorption energy spans 0.973 eV among these 3 methods, or 16% of their mean size.", "They agree on the sign of each energy that more than one of them gives."], "rates_per_second": {"about": "At 25, 100, 250 and 400 °C, for crossing one copy of that saddle from the site that its barrier counts from, by transition-state theory with no tunnelling or recrossing. Every method takes r²SCAN+rVV10's prefactors, which treat the adatom alone, on a held slab, as a quantum harmonic oscillator. The prefactors haven't been checked against measurements, and an error of 0.1 eV in a barrier changes a rate 49-fold at 25 °C and 5.6-fold at 400 °C.", "hopping, in the easiest direction": {"prefactor": "4.6e12, 4.5e12, 4.5e12, 4.5e12 (from vibrations of 4.5, 6.8 and 9.0 THz at the site, and 6.6 and 9.3 THz across the saddle)", "r²SCAN+rVV10": "1.2e2, 1.6e4, 4.3e6, 9.4e7", "PBEsol": "7.2e2, 6.7e4, 1.2e7, 2.0e8", "RPBE": "4.3e3, 2.8e5, 3.2e7, 4.5e8", "fastest_over_slowest": "35, 17, 7.5, 4.8"}, "hopping, in any other direction": {"prefactor": "3.4e12, 3.4e12, 3.4e12, 3.5e12 (from vibrations of 4.5, 6.8 and 9.0 THz at the site, and 7.2 and 11.0 THz across the saddle)", "r²SCAN+rVV10": "6.2e-11, 2.3e-6, 3.8e-1, 2.9e2", "PBEsol": "2.6e-12, 1.8e-7, 6.2e-2, 7.2e1", "RPBE": "2.7e-7, 1.9e-3, 4.5e1, 1.2e4", "fastest_over_slowest": "1.0e5, 1.0e4, 7.3e2, 1.7e2"}}, "routes_in_r²SCAN+rVV10": {"barrier for hopping, in the easiest direction": "The route runs along the close-packed rows. On the corrected potential the route has 1 move, of 2.7 Å, and advances by (-2.7, 0.0) Å.", "barrier for hopping, in any other direction": "The route runs across the close-packed rows. On the corrected potential the route has 1 move, of 4.5 Å, and advances by (0.0, 4.5) Å."}, "sites_and_saddles_in_r²SCAN+rVV10": {"lowest site": {"nearest_neighbours_A": "1 Mo at 2.45, 2 Mo at 2.54, 1 Mo at 2.67", "height_over_the_clean_slab's_outermost_atom_A": 1.0, "most_displaced_atom_of_the_slab": "Mo, by 0.13 Å", "adatom's_Bader_charge_e": -0.95, "adatom's_Hirshfeld_moment_muB": 0.0, "cell's_moment_muB": 0.25, "change_in_the_work_function_eV": 0.11, "atoms_around_the_adatom_A": "P 0.00 0.00 0.00; Mo 1.07 0.00 -2.20; Mo -0.79 -2.20 -0.98; Mo -0.79 2.20 -0.98; Mo -1.72 0.00 -2.05; Mo 1.95 -2.17 -0.96; Mo 1.95 2.17 -0.96; Mo 0.04 -2.23 -3.37; Mo 0.04 2.23 -3.37"}, "saddle of the hop in the easiest direction": {"energy_over_the_lowest_site_eV": 0.625, "nearest_neighbours_A": "1 Mo at 2.42, 2 Mo at 2.49", "height_over_the_clean_slab's_outermost_atom_A": 1.18, "most_displaced_atom_of_the_slab": "Mo, by 0.13 Å", "adatom's_Bader_charge_e": -0.86, "adatom's_Hirshfeld_moment_muB": 0.01, "cell's_moment_muB": 0.64, "change_in_the_work_function_eV": 0.14, "adatom's_rough_share_of_the_motion_along_the_path": 0.91, "atoms_around_the_adatom_A": "P 0.00 0.00 0.00; Mo -0.35 0.00 -2.40; Mo 0.60 -2.15 -1.11; Mo 0.60 2.15 -1.11; Mo -2.12 -2.18 -1.17; Mo -2.12 2.18 -1.17; Mo 2.39 0.00 -2.30; Mo -3.09 0.00 -2.29; Mo 3.31 2.22 -1.19; Mo 3.31 -2.22 -1.19"}, "saddle of the hop in another direction": {"energy_over_the_lowest_site_eV": 1.345, "nearest_neighbours_A": "2 Mo at 2.34", "height_over_the_clean_slab's_outermost_atom_A": 1.91, "most_displaced_atom_of_the_slab": "Mo, by 0.11 Å", "adatom's_Bader_charge_e": -0.72, "adatom's_Hirshfeld_moment_muB": 0.0, "cell's_moment_muB": 0.29, "change_in_the_work_function_eV": 0.3, "adatom's_rough_share_of_the_motion_along_the_path": 0.99, "atoms_around_the_adatom_A": "P 0.00 0.00 0.00; Mo 1.42 0.00 -1.86; Mo -1.45 0.00 -1.83; Mo 0.40 2.21 -3.00; Mo 0.40 -2.21 -3.00; Mo -0.53 0.00 -4.27"}}, "clean_surface": {"work_function_eV": {"r²SCAN+rVV10": 4.17, "PBEsol": 4.17, "RPBE": 3.91}, "top_layer's_d_band_centre_from_the_Fermi_level_eV": {"r²SCAN+rVV10": {"Mo": -0.21}}, "largest_Hirshfeld_moment_of_an_atom_muB": {"r²SCAN+rVV10": 0.22, "PBEsol": 0.0, "RPBE": 0.0}}, "free_atom": {"moment_muB": {"r²SCAN+rVV10": 3.0, "PBEsol": 3.0, "RPBE": 3.0}}, "notes_on_the_results": {"doubts": ["The clean slab is magnetic in r²SCAN+rVV10 (up to 0.22 μB on an atom), but not in PBEsol and RPBE. That magnetism may be an error of the functional, which its values then carry."]}, "run_times": ["r²SCAN+rVV10 relaxation of a bulk metal in the DFT code (1 atoms): 9 s on 8 vCPUs (AMD EPYC).", "r²SCAN+rVV10 relaxation of a clean slab (84 atoms): 2,131 s on 16 vCPUs (AMD EPYC).", "search for sites and paths on the learned potential PET-MAD-S v1.6.0 (85 atoms): 102 s on 8 vCPUs (AMD EPYC).", "r²SCAN+rVV10 single points that steer the search in the DFT code, 3 runs (85 atoms): 10 to 23 s each on one H100.", "search for sites and paths on the learned potential PET-MAD-S v1.6.0, corrected to the DFT points so far, 2 runs (85 atoms): 364 to 398 s each on 8 vCPUs (AMD EPYC).", "r²SCAN+rVV10 points that settle a minimum, and its search for lower states, in the DFT code (85 atoms): 143 s on one H100.", "r²SCAN+rVV10 points that settle a saddle, and its search for lower states, in the DFT code, 2 runs (85 atoms): 109 to 137 s each on one H100.", "r²SCAN+rVV10 single point of a clean slab, with the search for lower states, in the DFT code (84 atoms): 2,612 s on 16 vCPUs (AMD EPYC).", "r²SCAN+rVV10 states of a free atom in the DFT code (1 atoms): 36 s on 8 vCPUs (AMD EPYC).", "r²SCAN+rVV10 single points for the adatom's vibrations in the DFT code, 3 runs (85 atoms): 70 to 84 s each on one H100.", "PBEsol relaxation of a bulk metal in the DFT code (1 atoms): 7 s on 8 vCPUs (AMD EPYC).", "PBEsol relaxation of a clean slab, 2 runs (84 atoms): 53 to 301 s each on 16 vCPUs (AMD EPYC).", "PBEsol single point of a clean slab, with the search for lower states, in the DFT code (84 atoms): 290 s on 16 vCPUs (AMD EPYC).", "PBEsol states of a free atom in the DFT code (1 atoms): 12 s on 8 vCPUs (AMD EPYC).", "PBEsol points that settle a minimum, and its search for lower states, in the DFT code (85 atoms): 39 s on one H100.", "PBEsol points that settle a saddle, and its search for lower states, in the DFT code, 2 runs (85 atoms): 33 to 34 s each on one H100.", "RPBE relaxation of a bulk metal in the DFT code (1 atoms): 7 s on 8 vCPUs (AMD EPYC).", "RPBE relaxation of a clean slab, 2 runs (84 atoms): 43 to 375 s each on 16 vCPUs (AMD EPYC).", "RPBE single point of a clean slab, with the search for lower states, in the DFT code (84 atoms): 322 s on 16 vCPUs (AMD EPYC).", "RPBE states of a free atom in the DFT code (1 atoms): 13 s on 8 vCPUs (AMD EPYC).", "RPBE points that settle a minimum, and its search for lower states, in the DFT code (85 atoms): 37 s on one H100.", "RPBE points that settle a saddle, and its search for lower states, in the DFT code, 2 runs (85 atoms): 38 to 40 s each on one H100."]}